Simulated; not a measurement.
{"formula": "BiCo3O8", "space_group": "C2/m", "property": "refractive index and optical absorption", "method": {"name": "r²SCAN+U by independent particles, moved to HSE06's gap, without excitons, local fields, phonons or spin–orbit coupling", "program": "dft", "known_error": "We have no test on magnets, and in our tests on 54 other crystals with direct gaps over 1.2 eV, it missed the refractive index measured below the gap by 3% on average."}, "notes": ["In a magnet one shift for all transitions is crude, and those within an ion's own shell, which colour many such crystals, are missing. If p, d or f levels of Bi form a band edge, spin–orbit coupling mixes them, which can brighten a weak or forbidden transition, though not one that parity forbids, and can shrink the spread between polarisations.", "The onsets share the error of HSE06's gap. In our tests on 44 magnetic insulators of 3d metals, HSE06 missed the measured gap, mostly an edge of absorption, by 0.7 eV on average, and was usually too wide.", "The remaining notes are on the crystal's structure and ground state.", "In our tests on oxides, the gap in r²SCAN with a U missed measured ones by 0.5 eV on average, and was about as often too wide as too narrow.", "r²SCAN+U can choose the wrong magnetic order, or give one to a crystal that really has none.", "With a U, an order of the d orbitals can distort a crystal far more than it really does."], "caution": "The crystal's structure or ground state is in some doubt; see the notes after the results.", "values": {"refractive_index_at_long_wavelengths": 2.65, "electronic_permittivity": 7.0, "refractive_index_at_589_nm": 2.99, "refractive_index_at_589_nm_by_polarisation": {"at 20° from c": 2.95, "along b": 3.0, "at 52° from a": 3.01}, "birefringence_at_long_wavelengths": 0.069, "birefringence_at_589_nm": 0.055, "abbe_number": null, "onset_of_direct_absorption_at_1_per_μm_eV": 2.47, "onset_above_band_gap_eV": 0.1, "onset_of_direct_absorption_at_10_per_μm_eV": 2.71, "direct_absorption_at_589_nm_per_μm": 0, "efficiency_of_an_ideal_solar_cell_0.5_μm_thick_by_direct_absorption_percent": 12.9}, "structure": {"cell": {"a": 9.623, "b": 5.602, "c": 6.133, "beta": 122.1}, "sites": [["Bi", "2a", 0, 0, 0], ["Co", "2c", 0, 0, 0.5], ["Co", "4f", 0.25, 0.25, 0.5], ["O", "4i", 0.2338, 0, 0.684], ["O", "4i", 0.2571, 0, 0.2944], ["O", "8j", 0.0216, 0.2352, 0.2955]], "relaxed_in": "r²SCAN+U (U = 2.3 eV on Co)", "starting_structure": "a calculated one from the Materials Project"}, "ground_state": {"method": "r²SCAN+U", "program": "dft", "energy_above_hull_meV_per_atom": 196, "magnetic_order": "antiferromagnetic"}, "notes_on_the_results": {"notes": ["Every transition is moved up by 0.83 eV, which makes the least direct gap 2.38 eV, as in HSE06. That is also its band gap.", "The transition across r²SCAN+U's least direct gap is forbidden or nearly so: its Kane energy 2|p|²/m is under 0.01 eV. The first transition at that point whose mean Kane energy is 1 eV or more lies 1.50 eV higher.", "Some polarisation reaches 1 per μm at 2.41 eV, and at 2.55 eV all of them do, a spread of 0.14 eV. The first polarisation lies at 16° from a and the last at 11° from c, 85° apart.", "Up to 9 eV, the mean ε₂, smoothed by 0.1 eV, has peaks of 9.7 at 4.1 eV and 8.8 at 5.2 eV.", "The mean index rises by 0.5204 from 656 to 486 nm, for an Abbe number of 3.8, which doesn't count, since the crystal absorbs at or near those wavelengths.", "Sunlight (AM1.5G) offers 7.8 mA/cm² above the band gap of 2.38 eV, of which a film 500 nm thick on a mirror, with no reflection at its front, absorbs 6.8. With only the radiative loss of a perfect absorber with that gap, a film's efficiency would be 12.9%.", "The remaining notes are on the crystal's structure and ground state.", "The crystal's relaxation began in space group R-3m with 12 atoms in the primitive cell, and didn't keep that symmetry.", "Another structure of this formula, one from the Materials Project in space group P4_32_12, lies 14 meV per atom below the crystal."]}, "run_times": {"this_property": ["HSE06 single point with band energies (24 atoms, 30 k-points, bands at 5 k-points, spin-polarised): 2.3 min on 16 vCPUs (AMD EPYC).", "r²SCAN+U single point with independent-particle optics (24 atoms, 144 k-points, 36-point k-mesh for the optics, 209 bands, k·p interpolation between the k-points, spin-polarised): 89 s on 16 vCPUs (AMD EPYC).", "r²SCAN+U single point with independent-particle optics (24 atoms, 144 k-points, 1 k-point for the optics, 63 empty bands, spin-polarised): 2.1 min on 16 vCPUs (AMD EPYC).", "Together these used 94 vCPU-minutes."]}}